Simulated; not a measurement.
{"property": "how strain changes a hop's barrier", "host": "zinc-blende BN", "formula": "BN", "defect": "an interstitial Ge", "symbol": "Ge_i", "method": "Plane-wave PAW DFT, in a supercell of 256 sites with one k-point away from Γ, Gaussian smearing of 0.01 eV and no symmetry, at 0 K and without vibrations, dispersion or spin–orbit coupling. The starts are the lowest form and the highest saddle of the lowest path for long-range travel that a search with elastic bands had found in r²SCAN, without strain and with an older build. r²SCAN relaxed the atoms to 0.005 eV/Å without strain, and to 0.01 at each strain of the series. The saddle, to twice those forces, came from a minimum-mode search that tested its curvature and order once but not its ends, and was mostly followed by relaxations across that mode and our own Newton steps along it. HSE06 and PBEsol each moved the atoms again, without strain. Each method has its own lattice and elastic constants, and its cutoff's middle is 570 eV in r²SCAN, 510 eV in HSE06 and 510 eV in PBEsol. Each relaxed cell was searched for lower electronic states. A strained one starts from the unstrained structure and magnetic order, so another form may come lower under strain. Dipoles come from the stress less the perfect supercell's, averaged over the defect's own symmetry. Charged formation energies have Kumagai and Oba's correction, with r²SCAN's static permittivity and its slope in the strain. Their dipoles take the band edge's own slope, in place of the program's estimated offset. A barrier is a plain difference of energies.", "known_error": "This kind missed its check against measurements. The main methods missed five measured migration volumes, all small, by 93% of their mean size on average. Only one was in a host with a gap, germanium, where r²SCAN has the right sign but over twice the size. No saddle's anisotropy was checked. A migration volume can depend on the supercell's size, mostly in oxides and Ge. In r²SCAN a larger supercell changed 13 of 77 migration volumes by over 10% and 0.5 Å³, with a median of 19% among those. Ten of them were among the 32 in oxides, and two among the five in Ge.", "definitions": "Strain and stress are positive in tension. The conventional cell's a lies along x and its b in the plane of x and y, and tensors are listed as xx, yy, zz, yz, xz and xy. The elastic dipole is minus the formation energy's slope in the strain, with the atoms' chemical potentials fixed. The relaxation volume is that energy's slope in the pressure, where 1 Å³ is 6.24 meV/GPa. It's the crystal's change of volume at a fixed number of sites. An atom's listed neighbours are only its nearest, and may leave out bonds that are over about a tenth longer. A charged defect's values depend on where its electrons go, and have the Fermi level tied to the valence band's top unless they name the conduction band. Where a strain splits either edge, dipoles and slopes take its mean. The barrier is the saddle's energy over the lowest form's, which needn't lie beside it, and leaves out the defect's formation. The migration dipole is the saddle's less the mean over the lowest form's orientations, and a positive migration volume means that pressure raises the barrier. Under biaxial strain the crystal is a film on the named plane with a free face, and under uniaxial stress a bar along the named direction with free sides, both by linear elasticity. Slopes are for the printed orientation under each equivalent plane or direction. The series takes at each sign the one that lowers the energy most, as if the defect could turn, and does so for the form and the saddle separately, so it gives the easiest copy of this hop, which needn't be enough for long-range travel. The barrier's slopes hold only while a strain splits the lowest form's orientations by less than kT.", "notes": ["In its lowest form the added Ge has taken a site of B, and the lattice nearby has made room for the B that it ousted.", "Another saddle on the path lay within 0.15 eV of this one, and could become the highest under strain.", "Another path's top lay within 0.15 eV of this saddle, and could come lower under strain.", "This charge needn't be the stable one at a given Fermi level."], "host_crystal": {"space_group": "F-43m", "a_b_c_Å": {"r²SCAN": [3.61, 3.61, 3.61], "HSE06": [3.596, 3.596, 3.596], "PBEsol": [3.606, 3.606, 3.606]}, "volume_per_atom_Å3": {"r²SCAN": 5.88, "HSE06": 5.81, "PBEsol": 5.86}, "bulk_modulus_GPa": {"r²SCAN": 390, "HSE06": 404, "PBEsol": 386}, "elastic_constants_in_r²SCAN_GPa": {"C11": 823, "C12": 174, "C44": 467}, "band_gap_eV": {"r²SCAN": 5.0, "HSE06": 5.8, "PBEsol": 4.29}, "gap_under_pressure_meV_per_GPa": {"r²SCAN": 3.3, "HSE06": 3.3, "PBEsol": 2.7}}, "lowest_form": {"charge": 2, "net_spin_μB": 0, "structure_in_r²SCAN": {"point_group_within_0.04_Å": "m", "in_words": "One Ge has 4 N at 1.76 to 1.80 Å, and lies on a site of B, which in the perfect crystal has 4 neighbours at a mean 1.56 Å. One B lies between the sites, with 2 N at 1.38 to 1.43 Å and 1 B at 1.44 Å. One B lies between the sites, with 2 N at 1.43 Å and 1 B at 1.44 Å. A site of B, which in the perfect crystal has 4 neighbours at a mean 1.56 Å, is empty, with 4 N at 1.70 to 1.86 Å from its middle. The host's other largest moves are N by 0.34 Å and N by 0.31 Å.", "nearest_atoms_Å": ["Ge 0.01 -1.36 1.36", "B 0.71 0.51 -0.51", "B -0.73 0.45 -0.45", "N 1.17 1.43 -1.43", "N 1.23 -0.43 0.43", "N -1.13 1.35 0.58", "N -1.13 -0.58 -1.35", "N 1.02 -2.39 2.39", "N -1.03 -0.38 2.40", "N -1.03 -2.40 0.38"]}, "elastic_dipole_eV": {"r²SCAN": [69.9, 42.7, 42.7, 0.8, -4.4, 4.4], "HSE06": [70.0, 43.4, 43.4, 0.7, -4.9, 4.9], "PBEsol": [66.8, 42.2, 42.2, 0.8, -5.3, 5.3]}, "relaxation_volume_Å3": {"r²SCAN": 21.3, "HSE06": 20.7, "PBEsol": 20.9}, "relaxation_volume_with_the_Fermi_level_at_the_conduction_band_Å3": {"r²SCAN": 22.3, "HSE06": 21.8, "PBEsol": 21.8}}, "saddle": {"charge": 2, "net_spin_μB": 0, "structure_in_r²SCAN": {"point_group_within_0.04_Å": "1", "in_words": "One Ge lies between the sites, with 4 N at 1.72 to 1.94 Å, 1 B at 1.77 Å and 3 B at 2.07 to 2.13 Å. One N has 3 B at 1.47 to 1.55 Å and 1 Ge at 1.72 Å, and lies 0.66 Å from a site of N, which in the perfect crystal has 4 neighbours at a mean 1.56 Å. The host's other largest moves are B by 0.54 Å, B by 0.45 Å, N by 0.37 Å and B by 0.32 Å.", "nearest_atoms_Å": ["N 0.66 0.09 0.55", "Ge -0.66 -0.09 -0.55", "B 1.27 1.29 1.15", "B -0.35 -0.49 1.46", "B 1.40 -0.61 -0.62", "B -0.84 1.63 -0.93", "N -1.66 -1.51 0.00", "N -1.83 0.28 -1.95", "N 0.19 -1.44 -1.65", "B -2.70 -0.60 -0.90"]}, "Bader_charges_and_volumes_in_r²SCAN": "Ge +1.81 e and 6.6 Å³; N -2.23 e and 9.1 Å³", "elastic_dipole_eV": {"r²SCAN": [55.3, 47.3, 54.0, -5.3, 33.1, -6.3], "HSE06": [55.3, 48.3, 53.9, -5.3, 32.5, -6.5], "PBEsol": [53.3, 47.8, 51.5, -4.3, 30.4, -6.1]}, "relaxation_volume_Å3": {"r²SCAN": 21.4, "HSE06": 20.8, "PBEsol": 21.1}, "relaxation_volume_with_the_Fermi_level_at_the_conduction_band_Å3": {"r²SCAN": 22.5, "HSE06": 21.9, "PBEsol": 22.0}}, "hop": {"largest_moves_between_its_ends": "B by (-0.2, -0.4, -0.2) Å", "barrier_eV": {"r²SCAN": 4.96, "HSE06": 5.01, "PBEsol": 4.55}, "migration_dipole_eV": {"r²SCAN": [3.6, -4.5, 2.2, -5.3, 33.1, -6.3], "HSE06": [3.1, -3.9, 1.7, -5.3, 32.5, -6.5], "PBEsol": [3.0, -2.5, 1.1, -4.3, 30.4, -6.1]}, "migration_volume_Å3": {"r²SCAN": 0.2, "HSE06": 0.1, "PBEsol": 0.2}, "slopes_of_the_barrier": {"meV_per_%_of_biaxial_strain": {"(0 0 1)": {"r²SCAN": 18, "HSE06": 16, "PBEsol": 1}, "(0 1 0)": {"r²SCAN": -77, "HSE06": -65, "PBEsol": -52}, "(1 0 0)": {"r²SCAN": 38, "HSE06": 36, "PBEsol": 28}}, "meV_per_%_of_strain_under_uniaxial_stress": {"[1 1 0], [0 1 1]": {"r²SCAN": 71, "HSE06": 72, "PBEsol": 58}, "[1 -1 0]": {"r²SCAN": -53, "HSE06": -56, "PBEsol": -59}, "[1 0 -1]": {"r²SCAN": 290, "HSE06": 290, "PBEsol": 274}, "[0 1 -1]": {"r²SCAN": -33, "HSE06": -35, "PBEsol": -28}, "[1 0 1]": {"r²SCAN": -367, "HSE06": -355, "PBEsol": -327}}}, "classical_rates_with_an_assumed_prefactor_of_1e13_per_s": {"at_400_°C": {"log10_of_hops_per_s": {"r²SCAN": -24.1, "HSE06": -24.5, "PBEsol": -21.1}, "factor_at_1_GPa_of_pressure": {"r²SCAN": 0.98, "HSE06": 0.99, "PBEsol": 0.98}, "range_of_the_methods_in_decades": 3.4}}}, "agreement_of_the_methods": "Each of the defect's volumes and slopes has 3 methods. Of the 12 that aren't close to zero, they agree on every sign, and their range is a median 11% of the largest size.", "series_in_r²SCAN": {"hydrostatic_pressure": {"volume_change_%": [-1.5, 0.0, 1.5], "pressure_GPa": [6.04, 0.0, -5.69], "lowest_form": {"mean_distance_from_Ge_to_its_4_nearest_N_Å": [1.768, 1.775, 1.783]}, "saddle": {"mean_distance_from_Ge_to_its_3_nearest_N_Å": [1.794, 1.802, 1.811]}, "barrier_eV": [4.963, 4.958, 4.95]}, "biaxial_strain_on_(0 0 1)_unless_another_is_named": {"strain_%": [-2.0, -1.0, 0.0, 1.0, 2.0], "stress_GPa": [-19.91, -9.59, 0.0, 8.9, 17.17], "volume_change_per_unit_strain": 1.58, "lowest_form": {"plane": ["(1 0 0)", "(1 0 0)", null, "(0 0 1)", "(0 0 1)"], "mean_distance_from_Ge_to_its_4_nearest_N_Å": [1.76, 1.768, 1.775, 1.784, 1.792]}, "saddle": {"plane": ["(1 0 0)", "(1 0 0)", null, "(0 1 0)", "(0 1 0)"], "mean_distance_from_Ge_to_its_3_nearest_N_Å": [1.791, 1.794, 1.802, 1.813, 1.825]}, "barrier_eV": [5.416, 5.183, 4.958, 5.017, 5.09]}, "uniaxial_stress_along_[1 1 0]_unless_another_is_named": {"strain_%": [-1.0, 0.0, 1.0], "stress_GPa": [-9.6, 0.0, 8.99], "volume_change_per_unit_strain": 0.79, "lowest_form": {"direction": ["[0 1 -1]", null, "[1 1 0]"], "mean_distance_from_Ge_to_its_4_nearest_N_Å": [1.772, 1.775, 1.781]}, "saddle": {"direction": ["[1 0 -1]", null, "[1 0 1]"], "mean_distance_from_Ge_to_its_3_nearest_N_Å": [1.802, 1.802, 1.814]}, "barrier_eV": [4.799, 4.958, 4.715]}}, "run_times": ["r²SCAN relaxation and search for lower states of the perfect supercell, in the DFT code (256 atoms): 100 s on 8 vCPUs (AMD EPYC).", "r²SCAN relaxation and search for lower states, in the DFT code (257 atoms): 249 s on 8 vCPUs (AMD EPYC 9755).", "r²SCAN relaxations and searches for lower states under strain of the perfect supercell, in the DFT code, 8 runs (256 atoms): 153 to 431 s each on 8 vCPUs (AMD EPYC).", "r²SCAN relaxations and searches for lower states under strain, in the DFT code (257 atoms): 1,381 s on 8 vCPUs (AMD EPYC 9755).", "r²SCAN saddle search and search for lower states, in the DFT code (257 atoms): 808 s on 8 vCPUs (AMD EPYC 9755).", "r²SCAN saddle searches and searches for lower states under strain, in the DFT code (257 atoms): 1,875 s on 8 vCPUs (AMD EPYC 9755).", "HSE06 relaxation and search for lower states of the perfect supercell, in the DFT code (256 atoms): 29 s on one H200.", "HSE06 relaxation and search for lower states, in the DFT code (257 atoms): 33 s on one H100.", "HSE06 saddle search and search for lower states, in the DFT code (257 atoms): 51 s on one H100.", "PBEsol relaxation and search for lower states of the perfect supercell, in the DFT code (256 atoms): 63 s on 8 vCPUs (AMD EPYC).", "PBEsol relaxation and search for lower states, in the DFT code (257 atoms): 161 s on 8 vCPUs (AMD EPYC 9755).", "PBEsol saddle search and search for lower states, in the DFT code (257 atoms): 174 s on 8 vCPUs (AMD EPYC 9755)."]}